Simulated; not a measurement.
{"formula": "Rb2GaPu3O12", "space_group": "C2/m", "property": "relaxed structure and formation energy", "method": {"name": "r²SCAN+U (U = 1 eV on Pu)", "program": "dft", "known_error": "On 18 oxides and halides of Np and Pu in our tests, each left out of the fit of its elements' energies, it missed measured formation enthalpies by 0.04 eV per atom on average, but, partly against estimated enthalpies, it put some halides 0.05 to 0.27 too low."}, "notes": ["A learned potential took the relaxation's first steps, and DFT finished it. No distortion of lower symmetry was looked for, except any that an order of spins or orbitals brings, so the crystal may be unstable against one.", "The values with spin–orbit coupling rest on a further run, with no atom moved and the spins started along c. All the others leave it out.", "The hull is built from a list of measured and predicted phases of these elements, in the same method. Most of those were relaxed by a learned potential and then loosely by DFT, which in a few left the potential's cell as it was.", "The energies of the metals with a U, and of O₂, F₂ and Cl₂, each have a shift that is fitted to measured formation enthalpies.", "The density takes Pu's mass number as 244.", "A label such as Pu1 counts that element's sites, in the structure's order.", "The formation energy is relative to bcc Rb, α-Ga, Pu's fitted energy and O₂'s fitted energy.", "Our list of phases has no other structure of this formula, so none was compared.", "The moments on plutonium are the spins alone, without the orbital moment, which opposes the spin and is usually as large or larger. The real moments on plutonium, and their order, may be quite different, or they may vanish.", "Plutonium has no stable isotope, so this crystal is radioactive.", "The formation energy isn't corrected for spin–orbit coupling.", "In our tests on NpO₂ and PuO₂, the gap in r²SCAN+U was 0.9 to 1.4 eV too narrow (against the measured gaps in McCleskey et al., J. Appl. Phys. 113, 013515, 2013).", "With spin–orbit coupling a gap in r²SCAN+U is usually too narrow, so it needn't be nearer the real one than the gap without.", "r²SCAN+U can choose the wrong magnetic order, or give one to a crystal that really has none.", "With a U, an order of the f orbitals can distort a crystal far more than it really does."], "caution": "Some of these results are doubtful; see the notes after them.", "values": {"formation_energy_eV_per_atom": -2.359, "energy_above_hull_meV_per_atom": 117, "band_gap_eV": 1.31, "gap_is_direct": false, "least_direct_gap_eV": 1.35, "density_g_per_cm3": 6.34, "volume_Å3_per_atom": 16.94, "magnetic_order": "ferrimagnetic", "kind_of_order_is_decided_in_this_method": false, "net_moment_μB_per_formula_unit": 3.0, "band_gap_with_spin_orbit_eV": 1.03, "dimensions_of_bonding": 3, "is_polar": false, "nearest_neighbours_Å": {"Pu–O": 1.88, "Ga–O": 1.91, "Rb–O": 3.2}, "neighbours": {"Rb": "12 O at 3.20 to 3.81 Å [4 more O at 4.01 to 4.02 Å]", "Ga": "6 O (2 at 1.91 and 4 at 1.99 Å) [GaO₆ octahedron, angles 87 to 93°]", "Pu1": "6 O (2 at 1.96 and 4 at 2.01 Å) [PuO₆ octahedron]", "Pu2": "6 O (2 at 1.88, 2 at 2.10 and 2 at 2.21 Å, the nearest two 180° apart) [PuO₆ octahedron, uneven bonds]", "O1 and O3": "1 Ga at 1.91 to 1.99 Å, 1 Pu at 1.88 to 1.96 Å and 1 Rb at 3.20 to 3.42 Å", "O2": "2 Pu at 2.10 Å (136° apart) and 3 Rb (1 at 3.42, 1 at 3.66 and 1 at 3.73 Å)", "O4": "2 Pu at 2.01 and 2.21 Å (136° apart) and 2 Rb at 3.23 and 3.38 Å"}, "shortest_distances_of_other_pairs_Å": {"Ga–Pu": 3.65, "Pu–Pu": 3.91}, "lowest_mixture_of_other_formulas": [{"formula": "Rb2Pu2O7", "space_group": "P-1", "share_of_atoms": 0.611, "formation_energy_eV_per_atom": -2.572, "structure_is_by_analogy": true}, {"formula": "PuO2", "space_group": "Fm-3m", "share_of_atoms": 0.167, "formation_energy_eV_per_atom": -3.613, "structure_is_from": "the Materials Project"}, {"formula": "Ga2O3", "space_group": "C2/m", "share_of_atoms": 0.139, "formation_energy_eV_per_atom": -2.176, "structure_is_from": "the Materials Project"}, {"formula": "O2", "share_of_atoms": 0.083}], "energy_above_that_mixture_meV_per_atom": 117}, "structure": {"cell": {"a": 12.317, "b": 7.81, "c": 7.359, "beta": 120.51}, "sites": [["Rb", "4i", 0.3561, 0, 0.6027], ["Ga", "2a", 0, 0, 0], ["Pu", "2c", 0, 0, 0.5], ["Pu", "4e", 0.25, 0.25, 0], ["O", "4i", 0.0567, 0, 0.294], ["O", "4i", 0.3235, 0, 0.0708], ["O", "8j", 0.1256, 0.1842, 0.0617], ["O", "8j", 0.128, 0.1823, 0.6636]], "relaxed_in": "r²SCAN+U (U = 1 eV on Pu)", "before_relaxation": {"source": "a calculated one from the Alexandria database", "space_group": "R-3m", "cell": {"a": 7.846, "c": 17.616}, "sites": [["Rb", "6c", 0, 0, 0.3703], ["Ga", "3a", 0, 0, 0], ["Pu", "9d", 0.5, 0, 0.5], ["O", "18h", 0.1222, 0.8778, 0.9376], ["O", "18h", 0.1274, 0.8726, 0.1941]]}}, "notes_on_the_results": {"notes": ["The crystal's relaxation began in space group R-3m with 18 atoms in the primitive cell, and didn't keep that symmetry.", "Through its 6 O, Ga shares corners with 6 Pu. Through its 6 O, each Pu shares corners with 2 Ga and 4 Pu (Pu–O–Pu 136°). That count leaves out Rb.", "The magnetic order is undecided, since the lowest states are too close to rank with confidence.", "Occupations of the f shells' natural orbitals, out of 1 for each spin, with U = 1 eV on Pu: Pu1, majority 0.99, 0.52, 0.49, 0.48, 0.24, 0.22, 0.21 and minority 0.38, 0.34, 0.32, 0.23, 0.21 × 2, 0.00; Pu2, majority 0.99, 0.97, 0.59, 0.40, 0.27, 0.23, 0.19 and minority 0.41, 0.24, 0.19, 0.14 × 2, 0.07, 0.00. These 5f orbitals are found without spin–orbit coupling, which would mix them, so the real states are combinations of them.", "The electrons with a U may settle in several states, and this is the lowest that a search found in this cell. The orbitals with a U have less symmetry than the starting structure, and the atoms were free to follow.", "The band gap is indirect, from the zone-boundary point k = (1, 0, −0.5) to Γ. Both edges of the gap belong to the majority spin. The least direct gap within one spin lies at the zone-boundary point k = (1, 0, −0.5). Here k is in the reciprocal axes of the conventional cell."]}, "run_times": {"relaxation_and_ground_state": ["The learned potential PET-OMat, first guess at the structure, which DFT may not use (18 atoms): 6 s on 4 vCPUs (AMD EPYC).", "r²SCAN+U single point, 18 runs (18 atoms): from 38 s (24 k-points, spin-polarised, light settings) to 2.9 min (3×3×3 k-mesh, spin-polarised) on 4 vCPUs (Intel Xeon), summing to 29 min.", "r²SCAN+U single point, 12 runs (spin-polarised): from 30 s (18 atoms, 3×3×3 k-mesh) to 3.4 min (36 atoms, 72 k-points) on 16 vCPUs (Intel Xeon), summing to 12 min.", "r²SCAN+U search for the lowest filling of the orbitals, 3 runs (18 atoms, 2×2×2 k-mesh, spin-polarised, light settings): 44 s to 10 min each on 4 vCPUs (Intel Xeon), summing to 22 min.", "r²SCAN+U relaxation, 2 runs (18 atoms, spin-polarised): 3.0 min (60 k-points, 8 steps) and 7.5 min (4×4×4 k-mesh, 11 steps) on 16 vCPUs (Intel Xeon).", "r²SCAN+U single point with band energies, 4 runs (18 atoms, spin-polarised): from 21 s (24 k-points, bands at 15 k-points) to 88 s (144 k-points, bands at 91 k-points) on 16 vCPUs (Intel Xeon), summing to 3.7 min.", "r²SCAN+U+SOC single point with band energies, 2 runs (18 atoms, 24 k-points): 3.4 min (bands at 15 k-points) and 14 min (with a search for the band edges over many further k-points) on 16 vCPUs (Intel Xeon).", "Together these used 15 vCPU-hours."]}}